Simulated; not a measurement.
{"formula": "AgInS2", "space_group": "I-42d", "property": "relaxed structure and ground state", "method": {"name": "revPBE+D3", "program": "dft", "in_general": "The crystal is relaxed with density functional theory in a plane-wave PAW code, using revPBE+D3, with spin. That is revPBE, a GGA functional, with the D3(BJ) correction for dispersion forces. DFT starts from a learned potential's guess (PET-MAD or PET-OMat) where that lies near the starting structure, and from the starting structure too where the guess goes far. A few collinear magnetic orders are tried wherever a moment survives, and the relaxation keeps the starting symmetry unless such an order lowers it. All this is at 0 K, for perfectly ordered crystals, without zero-point energy, spin–orbit coupling or a Hubbard U."}, "values": {"volume_Å3_per_atom": 24.03, "density_g_per_cm3": 4.95, "formation_energy_eV_per_atom": -0.398, "band_gap_eV": 0.5, "least_direct_gap_eV": 0.5, "magnetic_order": "none"}, "structure": {"cell": {"a": 5.857, "c": 11.211}, "sites": [["Ag", "4a", 0, 0, 0], ["In", "4b", 0, 0, 0.5], ["S", "8d", 0.2576, 0.25, 0.125]], "relaxed_in": "revPBE+D3", "starting_structure": "a measured one from the Crystallography Open Database", "before_relaxation": {"space_group": "I-42d", "cell": {"a": 5.876, "c": 11.198}, "sites": [["Ag", "4a", 0, 0, 0], ["In", "4b", 0, 0, 0.5], ["S", "8d", 0.2639, 0.25, 0.125]]}}, "measured": ["Measured at an unlisted temperature: a = 5.876 Å and c = 11.198 Å (Vaipolin et al., Crystal Research and Technology, 1988; COD 1509402). The relaxed volume is 0.5% smaller. In the measured cell, the relaxed fractional coordinates put every atom within 0.04 Å of its measured place."], "notes_on_the_results": {"notes": ["Relaxed AgInS₂: space group I-42d, 8 atoms in the primitive cell, 24.03 Å³ per atom, 4.95 g/cm³", "Neighbours: Ag has 4 S at 2.53 Å [AgS₄ tetrahedron]. In has 4 S at 2.47 Å [InS₄ tetrahedron]. S has 2 In at 2.47 Å and 2 Ag at 2.53 Å.", "Formation energy: −0.398 eV per atom, from fcc Ag (space group Fm-3m), fcc In (space group Fm-3m, not its usual form) and orthorhombic S₈ (space group Fddd).", "Magnetism: no moments survive from a start with parallel spins.", "Band gap (revPBE+D3): 0.50 eV, direct, at Γ."]}, "run_times": {"this_calculation": ["revPBE+D3 single point, 3 runs (8 atoms): from 12 s (200 k-points) to 15 s (75 k-points, spin-polarised) on 4 vCPUs (Intel Xeon), summing to 40 s.", "revPBE+D3 relaxation (8 atoms, 5×5×5 k-mesh, 5 steps): 25 s on 4 vCPUs (Intel Xeon).", "revPBE+D3 single point with band energies, 2 runs (8 atoms, 147 k-points): 5 s (bands at 3 k-points) and 9 s (bands at 70 k-points) on 4 vCPUs (AMD EPYC).", "s-dftd3, D3 dispersion energies at several volumes (8 atoms): 1 s on 4 vCPUs (AMD EPYC).", "Together these used 5.3 vCPU-minutes."]}}